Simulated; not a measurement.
{"formula": "BaCo2Al9", "space_group": "P6/mmm", "property": "plasma frequency and Fermi velocity", "method": {"name": "r²SCAN", "program": "The DFT code and BoltzTraP2 26.3.1", "known_error": "In our tests on 28 metals, its plasma frequencies missed the measured ones by 13% in the median and were mostly too high, most of all in the magnets Fe and FeSn, at 1.7 and 2.6 times the measured."}, "notes": ["BoltzTraP2 interpolated the bands from 108 irreducible k-points. The sums over the Fermi surface are at 300 K, without spin–orbit coupling. The plasma frequency is Drude's, unscreened. All electrons are taken to have one mean free path λ, which isn't calculated. Correlations that make electrons heavier are left out."], "structure": {"cell": {"a": 7.882, "c": 3.949}, "sites": [["Ba", "1a", 0, 0, 0], ["Co", "2c", "1/3", "2/3", 0], ["Al", "3f", 0.5, 0, 0], ["Al", "6m", 0.2168, 0.4336, 0.5]], "relaxed_in": "r²SCAN", "starting_structure": "a calculated one, made by putting other elements into a structure from the Materials Project or the Crystallography Open Database and relaxing it with the learned potential PET-OMat"}, "values": {"plasma_frequency_eV": 3.18, "rms_fermi_velocity_1e5_m_per_s": 7.19, "resistivity_times_mean_free_path_1e-16_ohm_m2": 35.1, "lowest_plasma_frequency_eV": 2.74, "highest_plasma_frequency_eV": 3.92, "resistivity_times_mean_free_path_along_best_axis_1e-16_ohm_m2": 23.6, "resistivity_times_mean_free_path_along_worst_axis_1e-16_ohm_m2": 46.5}, "ground_state": {"method": "r²SCAN", "program": "dft", "energy_above_hull_meV_per_atom": 0, "magnetic_order": "none"}, "notes_on_the_results": {"notes": ["The plasma frequency is 2.74 eV in the ab plane and 3.92 along c, with a root mean square of 3.18. On their own k-mesh, these sums have 0.13 states per eV and atom at the Fermi level.", "The resistivity times λ is 46.5 × 10⁻¹⁶ Ω m² in the ab plane and 23.6 along c, with a harmonic mean of 35.1."]}, "run_times": {"this_property": ["r²SCAN single point with band energies (12 atoms, 250 k-points, bands at 49 k-points): 17 s on 4 vCPUs (AMD EPYC).", "r²SCAN single point with band energies, 2 runs (12 atoms, 250 k-points): 11 s (bands at 108 k-points) and 15 s (bands at 320 k-points) on 16 vCPUs (AMD EPYC).", "BoltzTraP2, band interpolation and Boltzmann transport, 2 runs (12 atoms, 6 bands): 4 s (108 irreducible k-points) and 5 s (49 irreducible k-points) on 4 vCPUs (AMD EPYC).", "Together these used 8.7 vCPU-minutes."]}}